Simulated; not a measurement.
{"series": "On fluorinated anatase TiO₂(101), with 10.3 F per nm², one Ti atom takes 1 of an anionic ligand in exchange for the surface's halide", "what_changes": "the ligand", "about": "These values are gathered from the members' own records, and the series may have further members that aren't given here. A pair of members is compared in the methods that have both. The methods disagree on it if two put it in opposite orders, each by more than any stated margin, and it's otherwise too close to tell if one is within that margin. Signs are counted likewise. A percentage is null where the mean size is within the margin. Agreement between methods doesn't show that they're right.", "quantities": [{"quantity": "the energy to take up the last ligand from its acid, in eV", "methods_and_checks": ["A model of a step in thermal atomic layer etching. Materials and reagents are varied systematically, so this pair needn't be a known or workable etch. Each value is the energy of its equation's right side less the left, so a large positive one is a very unfavourable step. What isn't in square brackets is a gas. Each gas is the one written molecule, though some would condense or form dimers, as those of Al and Ga do strongly. Plane-wave PAW DFT, with no zero-point terms. Learned potentials proposed the structures, r²SCAN+rVV10 converged them, and any other method is a single point on those. RPBE has no dispersion term, so can put a state that dispersion binds, as it does a large adsorbed molecule, far too high. This sort missed our check against the temperatures at which chlorosilanes and TiCl₄ begin to etch fluoride powders, which tests only an order. Over 17 cases, the energy of an atom's whole removal from one flat face in r²SCAN+rVV10 put 28 of 38 like pairs (74%) in the measured order, where the mark was 75% and chance gives 50%. Those cases rest on seven slabs, and no other ligand or sort of surface was tested. With two or more ligands on the atom, one search alone can miss a far lower form. "], "members": [{"member": "CH₃", "note": "[surface] + CH₄ → [Ti with 1 CH₃] + HF.", "r²SCAN+rVV10": 2.01, "HSE06-D3(BJ)": 1.76, "rev-vdW-DF2": 1.96, "RPBE": 2.1, "ωB97M-V": 1.8}, {"member": "Cl", "note": "[surface] + HCl → [Ti with 1 Cl] + HF.", "r²SCAN+rVV10": 0.21, "HSE06-D3(BJ)": 0.09, "rev-vdW-DF2": 0.18, "RPBE": 0.31, "ωB97M-V": 0.24}, {"member": "H", "note": "[surface] + H₂ → [Ti with 1 H] + HF. By a learned potential, the surface with 1 H on its Ti atom and 1 F fewer is metastable by about 1.7 eV.", "r²SCAN+rVV10": 1.91, "HSE06-D3(BJ)": 1.61, "rev-vdW-DF2": 1.76, "RPBE": 1.53, "ωB97M-V": 1.78}, {"member": "HCOO", "note": "[surface] + HCOOH → [Ti with 1 HCOO] + HF.", "r²SCAN+rVV10": 0.45, "HSE06-D3(BJ)": 0.4, "rev-vdW-DF2": 0.47, "RPBE": 0.88, "ωB97M-V": 0.41}, {"member": "I", "note": "[surface] + HI → [Ti with 1 I] + HF.", "r²SCAN+rVV10": 0.2, "HSE06-D3(BJ)": -0.01, "rev-vdW-DF2": 0.17, "RPBE": 0.38, "ωB97M-V": 0.32}, {"member": "Me₂amd", "note": "[surface] + H(Me₂amd) → [Ti with 1 Me₂amd] + HF. Me₂amd is N,N'-dimethylacetamidinate.", "r²SCAN+rVV10": 0.25, "HSE06-D3(BJ)": 0.22, "rev-vdW-DF2": 0.28, "RPBE": 1.17}, {"member": "NMe₂", "note": "[surface] + HNMe₂ → [Ti with 1 NMe₂] + HF. NMe₂ is dimethylamide.", "r²SCAN+rVV10": 0.36, "HSE06-D3(BJ)": 0.23, "rev-vdW-DF2": 0.33, "RPBE": 0.81}, {"member": "acac", "note": "[surface] + Hacac → [Ti with 1 acac] + HF. acac is acetylacetonate.", "r²SCAN+rVV10": -0.22, "HSE06-D3(BJ)": -0.22, "rev-vdW-DF2": -0.1, "RPBE": 0.82, "ωB97M-V": -0.22}, {"member": "hfac", "note": "[surface] + Hhfac → [Ti with 1 hfac] + HF. hfac is hexafluoroacetylacetonate.", "r²SCAN+rVV10": 0.13, "HSE06-D3(BJ)": 0.25, "rev-vdW-DF2": 0.32, "RPBE": 1.32, "ωB97M-V": 0.17}], "agreement": {"margin": 0.03, "all methods but RPBE": {"on_each_member's_sign": {"agree": 8, "disagree": 0, "too_close_to_tell": 1}, "on_each_pair's_order": {"agree": 29, "disagree": 4, "too_close_to_tell": 3}}, "all methods": {"on_each_member's_sign": {"agree": 7, "disagree": 1, "too_close_to_tell": 1}, "on_each_pair's_order": {"agree": 24, "disagree": 10, "too_close_to_tell": 2}}, "HSE06-D3(BJ) against r²SCAN+rVV10": {"on_each_member's_sign": {"agree": 8, "disagree": 0, "too_close_to_tell": 1}, "on_each_pair's_order": {"agree": 30, "disagree": 2, "too_close_to_tell": 4}, "mean_difference": -0.108, "mean_absolute_difference_as_percent_of_the_mean_size": 21.1, "mean_absolute_difference_in_changes_between_members_as_percent_of_their_mean_size": 19.2}, "rev-vdW-DF2 against r²SCAN+rVV10": {"on_each_member's_sign": {"agree": 9, "disagree": 0}, "on_each_pair's_order": {"agree": 31, "disagree": 3, "too_close_to_tell": 2}, "mean_difference": 0.00778, "mean_absolute_difference_as_percent_of_the_mean_size": 11.3, "mean_absolute_difference_in_changes_between_members_as_percent_of_their_mean_size": 13.7}, "ωB97M-V against r²SCAN+rVV10": {"on_each_member's_sign": {"agree": 7, "disagree": 0}, "on_each_pair's_order": {"agree": 19, "disagree": 0, "too_close_to_tell": 2}, "mean_difference": -0.0271, "mean_absolute_difference_as_percent_of_the_mean_size": 11.1, "mean_absolute_difference_in_changes_between_members_as_percent_of_their_mean_size": 13.3}, "RPBE against r²SCAN+rVV10": {"on_each_member's_sign": {"agree": 8, "disagree": 1}, "on_each_pair's_order": {"agree": 25, "disagree": 9, "too_close_to_tell": 2}, "mean_difference": 0.447, "mean_absolute_difference_as_percent_of_the_mean_size": 83.3, "mean_absolute_difference_in_changes_between_members_as_percent_of_their_mean_size": 74.0}}}, {"quantity": "the energy for the atom to leave with its ligands, in eV", "methods_and_checks": ["A model of a step in thermal atomic layer etching. Materials and reagents are varied systematically, so this pair needn't be a known or workable etch. Each value is the energy of its equation's right side less the left, so a large positive one is a very unfavourable step. What isn't in square brackets is a gas. Each gas is the one written molecule, though some would condense or form dimers, as those of Al and Ga do strongly. Plane-wave PAW DFT, with no zero-point terms. Learned potentials proposed the structures, r²SCAN+rVV10 converged them, and any other method is a single point on those. RPBE has no dispersion term, so can put a state that dispersion binds, as it does a large adsorbed molecule, far too high. This sort missed our check against the temperatures at which chlorosilanes and TiCl₄ begin to etch fluoride powders, which tests only an order. Over 17 cases, the energy of an atom's whole removal from one flat face in r²SCAN+rVV10 put 28 of 38 like pairs (74%) in the measured order, where the mark was 75% and chance gives 50%. Those cases rest on seven slabs, and no other ligand or sort of surface was tested. With two or more ligands on the atom, one search alone can miss a far lower form. "], "members": [{"member": "CH₃", "note": "[Ti with 1 CH₃] → [vacancy] + TiF₃(CH₃). Around the vacancy, 1 of the surface's own O has changed site. That state's energy includes this, on which the methods can differ much.", "r²SCAN+rVV10": 3.6, "HSE06-D3(BJ)": 3.72, "rev-vdW-DF2": 2.88, "RPBE": 1.08, "ωB97M-V": 3.64}, {"member": "Cl", "note": "[Ti with 1 Cl] → [vacancy] + TiF₃Cl. Around the vacancy, 1 of the surface's own O has changed site. That state's energy includes this, on which the methods can differ much.", "r²SCAN+rVV10": 3.52, "HSE06-D3(BJ)": 3.63, "rev-vdW-DF2": 2.84, "RPBE": 1.06, "ωB97M-V": 3.5}, {"member": "H", "note": "[Ti with 1 H] → [vacancy] + TiHF₃. Around the vacancy, 1 of the surface's own O has changed site. That state's energy includes this, on which the methods can differ much. By a learned potential, the surface with 1 H on its Ti atom and 1 F fewer is metastable by about 1.7 eV.", "r²SCAN+rVV10": 3.66, "HSE06-D3(BJ)": 3.74, "rev-vdW-DF2": 3.03, "RPBE": 1.5, "ωB97M-V": 3.5}, {"member": "HCOO", "note": "[Ti with 1 HCOO] → [vacancy] + TiF₃(HCOO). Around the vacancy, 1 of the surface's own O has changed site. That state's energy includes this, on which the methods can differ much.", "r²SCAN+rVV10": 3.46, "HSE06-D3(BJ)": 3.59, "rev-vdW-DF2": 2.79, "RPBE": 0.86, "ωB97M-V": 3.51}, {"member": "I", "note": "[Ti with 1 I] → [vacancy] + TiF₃I. Around the vacancy, 1 of the surface's own O has changed site. That state's energy includes this, on which the methods can differ much.", "r²SCAN+rVV10": 3.63, "HSE06-D3(BJ)": 3.81, "rev-vdW-DF2": 2.96, "RPBE": 1.08, "ωB97M-V": 3.57}, {"member": "Me₂amd", "note": "[Ti with 1 Me₂amd] → [vacancy] + TiF₃(Me₂amd). Around the vacancy, 1 of the surface's own O has changed site. That state's energy includes this, on which the methods can differ much.", "r²SCAN+rVV10": 3.65, "HSE06-D3(BJ)": 3.66, "rev-vdW-DF2": 2.94, "RPBE": 0.63}, {"member": "NMe₂", "note": "[Ti with 1 NMe₂] → [vacancy] + TiF₃(NMe₂). Around the vacancy, 1 of the surface's own O has changed site. That state's energy includes this, on which the methods can differ much.", "r²SCAN+rVV10": 3.97, "HSE06-D3(BJ)": 4.06, "rev-vdW-DF2": 3.23, "RPBE": 1.21}, {"member": "acac", "note": "[Ti with 1 acac] → [vacancy] + TiF₃(acac). Around the vacancy, 1 of the surface's own O has changed site. That state's energy includes this, on which the methods can differ much.", "r²SCAN+rVV10": 3.69, "HSE06-D3(BJ)": 3.75, "rev-vdW-DF2": 2.97, "RPBE": 0.61, "ωB97M-V": 3.66}, {"member": "hfac", "note": "[Ti with 1 hfac] → [vacancy] + TiF₃(hfac). Around the vacancy, 1 of the surface's own O has changed site. That state's energy includes this, on which the methods can differ much.", "r²SCAN+rVV10": 3.52, "HSE06-D3(BJ)": 3.45, "rev-vdW-DF2": 2.72, "RPBE": 0.27, "ωB97M-V": 3.46}], "agreement": {"margin": 0.03, "all methods but RPBE": {"on_each_member's_sign": {"agree": 9, "disagree": 0}, "on_each_pair's_order": {"agree": 20, "disagree": 7, "too_close_to_tell": 9}}, "all methods": {"on_each_member's_sign": {"agree": 9, "disagree": 0}, "on_each_pair's_order": {"agree": 14, "disagree": 13, "too_close_to_tell": 9}}, "HSE06-D3(BJ) against r²SCAN+rVV10": {"on_each_member's_sign": {"agree": 9, "disagree": 0}, "on_each_pair's_order": {"agree": 24, "disagree": 3, "too_close_to_tell": 9}, "mean_difference": 0.0789, "mean_absolute_difference_as_percent_of_the_mean_size": 2.6, "mean_absolute_difference_in_changes_between_members_as_percent_of_their_mean_size": 52.4}, "rev-vdW-DF2 against r²SCAN+rVV10": {"on_each_member's_sign": {"agree": 9, "disagree": 0}, "on_each_pair's_order": {"agree": 27, "disagree": 1, "too_close_to_tell": 8}, "mean_difference": -0.704, "mean_absolute_difference_as_percent_of_the_mean_size": 19.4, "mean_absolute_difference_in_changes_between_members_as_percent_of_their_mean_size": 35.8}, "ωB97M-V against r²SCAN+rVV10": {"on_each_member's_sign": {"agree": 7, "disagree": 0}, "on_each_pair's_order": {"agree": 11, "disagree": 2, "too_close_to_tell": 8}, "mean_difference": -0.0343, "mean_absolute_difference_as_percent_of_the_mean_size": 1.7, "mean_absolute_difference_in_changes_between_members_as_percent_of_their_mean_size": 80.6}, "RPBE against r²SCAN+rVV10": {"on_each_member's_sign": {"agree": 9, "disagree": 0}, "on_each_pair's_order": {"agree": 18, "disagree": 9, "too_close_to_tell": 9}, "mean_difference": -2.71, "mean_absolute_difference_as_percent_of_the_mean_size": 74.6, "mean_absolute_difference_in_changes_between_members_as_percent_of_their_mean_size": 258.0}}}, {"quantity": "the energy of the whole removal from this site, in eV", "methods_and_checks": ["A model of a step in thermal atomic layer etching. Materials and reagents are varied systematically, so this pair needn't be a known or workable etch. Each value is the energy of its equation's right side less the left, so a large positive one is a very unfavourable step. What isn't in square brackets is a gas. Each gas is the one written molecule, though some would condense or form dimers, as those of Al and Ga do strongly. Plane-wave PAW DFT, with no zero-point terms. Learned potentials proposed the structures, r²SCAN+rVV10 converged them, and any other method is a single point on those. RPBE has no dispersion term, so can put a state that dispersion binds, as it does a large adsorbed molecule, far too high. This sort missed our check against the temperatures at which chlorosilanes and TiCl₄ begin to etch fluoride powders, which tests only an order. Over 17 cases, the energy of an atom's whole removal from one flat face in r²SCAN+rVV10 put 28 of 38 like pairs (74%) in the measured order, where the mark was 75% and chance gives 50%. Those cases rest on seven slabs, and no other ligand or sort of surface was tested. With two or more ligands on the atom, one search alone can miss a far lower form. "], "members": [{"member": "CH₃", "note": "[surface] + CH₄ → [vacancy] + TiF₃(CH₃) + HF. Around the vacancy, 1 of the surface's own O has changed site. That state's energy includes this, on which the methods can differ much.", "r²SCAN+rVV10": 5.61, "HSE06-D3(BJ)": 5.48, "rev-vdW-DF2": 4.85, "RPBE": 3.18, "ωB97M-V": 5.44}, {"member": "Cl", "note": "[surface] + HCl → [vacancy] + TiF₃Cl + HF. Around the vacancy, 1 of the surface's own O has changed site. That state's energy includes this, on which the methods can differ much.", "r²SCAN+rVV10": 3.73, "HSE06-D3(BJ)": 3.72, "rev-vdW-DF2": 3.02, "RPBE": 1.37, "ωB97M-V": 3.74}, {"member": "H", "note": "[surface] + H₂ → [vacancy] + TiHF₃ + HF. Around the vacancy, 1 of the surface's own O has changed site. That state's energy includes this, on which the methods can differ much.", "r²SCAN+rVV10": 5.57, "HSE06-D3(BJ)": 5.35, "rev-vdW-DF2": 4.79, "RPBE": 3.03, "ωB97M-V": 5.29}, {"member": "HCOO", "note": "[surface] + HCOOH → [vacancy] + TiF₃(HCOO) + HF. Around the vacancy, 1 of the surface's own O has changed site. That state's energy includes this, on which the methods can differ much.", "r²SCAN+rVV10": 3.91, "HSE06-D3(BJ)": 3.98, "rev-vdW-DF2": 3.26, "RPBE": 1.74, "ωB97M-V": 3.92}, {"member": "I", "note": "[surface] + HI → [vacancy] + TiF₃I + HF. Around the vacancy, 1 of the surface's own O has changed site. That state's energy includes this, on which the methods can differ much.", "r²SCAN+rVV10": 3.83, "HSE06-D3(BJ)": 3.8, "rev-vdW-DF2": 3.13, "RPBE": 1.46, "ωB97M-V": 3.89}, {"member": "Me₂amd", "note": "[surface] + H(Me₂amd) → [vacancy] + TiF₃(Me₂amd) + HF. Around the vacancy, 1 of the surface's own O has changed site. That state's energy includes this, on which the methods can differ much.", "r²SCAN+rVV10": 3.9, "HSE06-D3(BJ)": 3.88, "rev-vdW-DF2": 3.22, "RPBE": 1.8, "ωB97M-V": 3.88}, {"member": "NMe₂", "note": "[surface] + HNMe₂ → [vacancy] + TiF₃(NMe₂) + HF. Around the vacancy, 1 of the surface's own O has changed site. That state's energy includes this, on which the methods can differ much.", "r²SCAN+rVV10": 4.32, "HSE06-D3(BJ)": 4.28, "rev-vdW-DF2": 3.56, "RPBE": 2.02, "ωB97M-V": 4.3}, {"member": "acac", "note": "[surface] + Hacac → [vacancy] + TiF₃(acac) + HF. Around the vacancy, 1 of the surface's own O has changed site. That state's energy includes this, on which the methods can differ much.", "r²SCAN+rVV10": 3.48, "HSE06-D3(BJ)": 3.52, "rev-vdW-DF2": 2.87, "RPBE": 1.43, "ωB97M-V": 3.44}, {"member": "hfac", "note": "[surface] + Hhfac → [vacancy] + TiF₃(hfac) + HF. Around the vacancy, 1 of the surface's own O has changed site. That state's energy includes this, on which the methods can differ much.", "r²SCAN+rVV10": 3.65, "HSE06-D3(BJ)": 3.71, "rev-vdW-DF2": 3.04, "RPBE": 1.59, "ωB97M-V": 3.64}], "agreement": {"margin": 0.03, "all methods but RPBE": {"on_each_member's_sign": {"agree": 9, "disagree": 0}, "on_each_pair's_order": {"agree": 32, "disagree": 0, "too_close_to_tell": 4}}, "all methods": {"on_each_member's_sign": {"agree": 9, "disagree": 0}, "on_each_pair's_order": {"agree": 29, "disagree": 4, "too_close_to_tell": 3}}, "HSE06-D3(BJ) against r²SCAN+rVV10": {"on_each_member's_sign": {"agree": 9, "disagree": 0}, "on_each_pair's_order": {"agree": 34, "disagree": 0, "too_close_to_tell": 2}, "mean_difference": -0.0311, "mean_absolute_difference_as_percent_of_the_mean_size": 1.6, "mean_absolute_difference_in_changes_between_members_as_percent_of_their_mean_size": 12.3}, "rev-vdW-DF2 against r²SCAN+rVV10": {"on_each_member's_sign": {"agree": 9, "disagree": 0}, "on_each_pair's_order": {"agree": 34, "disagree": 0, "too_close_to_tell": 2}, "mean_difference": -0.696, "mean_absolute_difference_as_percent_of_the_mean_size": 16.5, "mean_absolute_difference_in_changes_between_members_as_percent_of_their_mean_size": 8.9}, "ωB97M-V against r²SCAN+rVV10": {"on_each_member's_sign": {"agree": 9, "disagree": 0}, "on_each_pair's_order": {"agree": 33, "disagree": 0, "too_close_to_tell": 3}, "mean_difference": -0.0511, "mean_absolute_difference_as_percent_of_the_mean_size": 1.6, "mean_absolute_difference_in_changes_between_members_as_percent_of_their_mean_size": 12.9}, "RPBE against r²SCAN+rVV10": {"on_each_member's_sign": {"agree": 9, "disagree": 0}, "on_each_pair's_order": {"agree": 31, "disagree": 3, "too_close_to_tell": 2}, "mean_difference": -2.26, "mean_absolute_difference_as_percent_of_the_mean_size": 53.6, "mean_absolute_difference_in_changes_between_members_as_percent_of_their_mean_size": 24.5}}}]}